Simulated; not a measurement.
{"formula": "Ba2YSb2", "space_group": "Ibam", "property": "electric field gradients and quadrupole couplings", "method": {"name": "r²SCAN+rVV10", "program": "dft", "known_error": "In our tests on 74 crystals, none a known magnet or with a U, 83 quadrupole couplings lay typically 10% from the measured ones, but small ones can be far off, and in four salts with nearly degenerate d orbitals Fe's Mössbauer splittings were mostly 1.6 to 3 times too large."}, "notes": ["The gradients are for atoms at rest. Vzz is the tensor's principal value of largest size. A coupling is the size of eQVzz/h, for the isotope's tabulated quadrupole moment Q (Stone, IAEA, INDC(NDS)-0833, 2021).", "Spin–orbit coupling is left out, which can move the gradients at and beside Sb. In our tests it moved some heavy elements' by next to nothing, and Bi's in Bi₂Se₃ by over half.", "The gradients are those of the magnetic state, whose order, uneven filling of the orbitals or slight distortion can give a site a gradient or an asymmetry that the structure's symmetry forbids. Where it makes a site's atoms differ, the largest is given. An NQR line leaves out the hyperfine field of that order, which would split it.", "The remaining notes are on the crystal's structure and ground state.", "r²SCAN+rVV10 can give a metal moments that are too large, or that the real one lacks, and can choose the wrong order."], "caution": "Some of these results are doubtful; see the notes after them.", "structure": {"cell": {"a": 8.214, "b": 14.021, "c": 7.085}, "sites": [["Ba", "8j", 0.1573, 0.354, 0], ["Y", "4a", 0, 0, 0.25], ["Sb", "8j", 0.2351, 0.1108, 0]], "relaxed_in": "r²SCAN+rVV10", "starting_structure": "a calculated one from the Alexandria database"}, "values": {"sites": {"Ba": {"Vzz_1e21_V_per_m2": -5.96, "asymmetry": 0.66, "isotope": "137Ba", "quadrupole_coupling_size_MHz": 34.0, "highest_NQR_line_MHz": 18.2}, "Y": {"Vzz_1e21_V_per_m2": -7.25, "asymmetry": 0.88}, "Sb": {"Vzz_1e21_V_per_m2": 6.85, "asymmetry": 0.35, "Vzz_axis": "at 82° to its shortest bond (to Y)", "isotope": "121Sb", "quadrupole_coupling_size_MHz": 90.0, "highest_NQR_line_MHz": 26.4}}}, "ground_state": {"method": "r²SCAN+rVV10", "program": "dft", "energy_above_hull_meV_per_atom": 113, "magnetic_order": "antiferromagnetic", "kind_of_order_is_decided_in_this_method": false}, "notes_on_the_results": {"notes": ["By Löwdin's projections, Sb's p orbital along the axis of Vzz holds 1.33 electrons, and the two across it 1.34 each on average. These counts move charge from anions to cations, so they compare only between sites with like neighbours, and to about 0.03 electron. In our tests an imbalance of under 0.2 electron followed the gradient poorly.", "At Ba and Y, a coarser mesh of k-points may change the gradient by up to a quarter, or by 0.04 × 10²¹ V/m² where it is small.", "Where the asymmetry is near 1, Vzz's sign and axis say little.", "The remaining notes are on the crystal's structure and ground state.", "The magnetic order is undecided, since the lowest states are too close to rank with confidence."]}, "run_times": {"this_property": ["r²SCAN+rVV10 single point with electric field gradients, 2 runs (20 atoms, spin-polarised): 89 s (108 k-points) and 2.9 min (252 k-points) on 16 vCPUs (Intel Xeon).", "r²SCAN+rVV10 single point (20 atoms, 120 k-points, spin-polarised): 2.0 min on 16 vCPUs (Intel Xeon).", "Together these used 1.7 vCPU-hours."]}}